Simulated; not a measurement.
{"formula": "AuSe", "space_group": "C2/m", "property": "relaxed structure and ground state", "method": {"name": "AM05", "program": "VASP 6.6.1", "in_general": "The crystal is relaxed with density functional theory in VASP, a plane-wave PAW code, using AM05, a GGA functional, with spin. DFT starts from a learned potential's guess (PET-MAD or PET-OMat) where that lies near the starting structure, and from the starting structure too where the guess goes far. A few collinear magnetic orders are tried wherever a moment survives, and the relaxation keeps the starting symmetry unless such an order lowers it. All this is at 0 K, for perfectly ordered crystals, without zero-point energy, spin–orbit coupling, a Hubbard U or long-range dispersion forces. VASP gives the energies, forces and stresses, and our own optimiser moves the atoms and the cell, with the stress corrected for the finite cutoff.", "caveats": ["Another known form has the same space group, so a measurement may be of that."]}, "structure": {"cell": {"a": 8.865, "b": 3.695, "c": 6.307, "beta": 105.58}, "sites": [["Au", "2a", 0, 0, 0], ["Au", "2d", 0, 0.5, 0.5], ["Se", "4i", 0.1473, 0, 0.7292]], "relaxed_in": "AM05", "starting_structure": "a measured one from the Crystallography Open Database", "before_relaxation": {"space_group": "C2/m", "cell": {"a": 8.355, "b": 3.663, "c": 6.262, "beta": 106.03}, "sites": [["Au", "2a", 0, 0, 0], ["Au", "2d", 0, 0.5, 0.5], ["Se", "4i", 0.162, 0, 0.732]]}}, "values": {"volume_Å3_per_atom": 24.88, "density_g_per_cm3": 9.21, "formation_energy_eV_per_atom": -0.063, "band_gap_eV": 0.0, "magnetic_order": "none"}, "measured": ["Measured at an unlisted temperature: a = 8.355 Å, b = 3.663 Å, c = 6.262 Å and β = 106.03° (Rabenau and Schulz, Journal of the Less Common Metals, 1976; COD 1510294). The relaxed volume is 8.0% larger. In the measured cell, the relaxed fractional coordinates put every atom within 0.12 Å of its measured place."], "notes_on_the_results": {"notes": ["Relaxed AuSe: space group C2/m, 4 atoms in the primitive cell, 24.88 Å³ per atom, 9.21 g/cm³", "Neighbours: Au1 has 2 Se at 2.41 Å (180° apart). Au2 has 4 Se at 2.49 Å [AuSe₄ square, angles 84 to 96°]. Se has 3 Au (1 at 2.41 and 2 at 2.49 Å). The shortest Au–Au distance is 3.65 Å.", "The strongest bonds, judged by their lengths, form layers, and the shortest contact between those is Au–Se at 3.64 Å.", "Formation energy: −0.063 eV per atom, from fcc Au (space group Fm-3m) and trigonal Se (space group P3_121).", "Magnetism: no moments survive from a start with parallel spins.", "Band gap (AM05): none, or under 0.05 eV, as the valence and conduction bands touch or nearly do. The density of states at the Fermi level, averaged over about 0.1 eV, is 0.03 per eV per atom."]}, "run_times": {"this_calculation": ["VASP, AM05 single point, 2 runs (4 atoms): 15 s (50 k-points, spin-polarised, light settings) and 24 s (240 k-points) on 16 vCPUs (Intel Xeon).", "The learned potential PET-OMat, finite-difference Hessian to precondition DFT's relaxation, 3 runs (4 atoms): 9 to 10 s each on 4 vCPUs (AMD EPYC), summing to 28 s.", "VASP, AM05 relaxation, 3 runs (4 atoms): from 77 s (240 k-points, 3 steps) to 3.6 min (1,296 k-points, 3 steps) on 16 vCPUs, summing to 6.6 min.", "VASP, AM05 single point with band energies (4 atoms, 480 k-points, bands at 1,565 k-points): 3.0 min on 16 vCPUs (AMD EPYC).", "Together these used 2.8 vCPU-hours."]}}